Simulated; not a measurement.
{"formula": "Ba2Au7Bi", "space_group": "P-4m2", "property": "electric field gradients and quadrupole couplings", "method": {"name": "r²SCAN", "program": "dft", "known_error": "These runs use's own PAW data, which differ from the ground state's."}, "notes": ["Spin–orbit coupling is left out, which can move the gradients at and beside Au and Bi. In our tests it moved some heavy elements' by next to nothing, and Bi's in Bi₂Se₃ by over half."], "structure": {"cell": {"a": 4.533, "c": 12.292}, "sites": [["Ba", "2g", 0, 0.5, 0.234], ["Au", "1a", 0, 0, 0], ["Au", "1b", 0.5, 0.5, 0], ["Au", "1c", 0.5, 0.5, 0.5], ["Au", "2g", 0, 0.5, 0.6496], ["Au", "2g", 0, 0.5, 0.8664], ["Bi", "1d", 0, 0, 0.5]], "relaxed_in": "r²SCAN", "starting_structure": "a calculated one from the Alexandria database"}, "values": {"sites": {"Ba": {"Vzz_1e21_V_per_m2": 3.76, "asymmetry": 0.21, "isotope": "137Ba", "quadrupole_coupling_size_MHz": 21.5, "highest_NQR_line_MHz": 10.8}, "Au1": {"Vzz_1e21_V_per_m2": 10.9, "asymmetry": 0.0, "isotope": "197Au", "quadrupole_coupling_size_MHz": 144, "highest_NQR_line_MHz": 72.1}, "Au2": {"Vzz_1e21_V_per_m2": 10.8, "asymmetry": 0.0, "isotope": "197Au", "quadrupole_coupling_size_MHz": 143, "highest_NQR_line_MHz": 71.3}, "Au3": {"Vzz_1e21_V_per_m2": 7.15, "asymmetry": 0.0, "isotope": "197Au", "quadrupole_coupling_size_MHz": 94.5, "highest_NQR_line_MHz": 47.3}, "Au4": {"Vzz_1e21_V_per_m2": -26.5, "asymmetry": 0.5, "isotope": "197Au", "quadrupole_coupling_size_MHz": 350, "highest_NQR_line_MHz": 182}, "Au5": {"Vzz_1e21_V_per_m2": -25.1, "asymmetry": 0.07, "isotope": "197Au", "quadrupole_coupling_size_MHz": 332, "highest_NQR_line_MHz": 166}, "Bi": {"Vzz_1e21_V_per_m2": -52.3, "asymmetry": 0.0, "Vzz_axis": "along c", "isotope": "209Bi", "quadrupole_coupling_size_MHz": 534, "highest_NQR_line_MHz": 89.0}}}, "ground_state": {"method": "r²SCAN", "program": "dft", "energy_above_hull_meV_per_atom": 61, "magnetic_order": "none"}, "notes_on_the_results": {"notes": ["The gradients are for atoms at rest. Vzz is the tensor's principal value of largest size. A coupling is the size of eQVzz/h, for the isotope's tabulated quadrupole moment Q (Stone, IAEA, INDC(NDS)-0833, 2021, and for Bi arXiv:2503.19488). A site's number counts its element's sites in the structure's order.", "By Löwdin's projections in the DFT code, Bi's p orbital along the axis of Vzz holds 1.27 electrons, and the two across it 1.11 each on average. These counts move charge from anions to cations, so they compare only between sites with like neighbours, and to about 0.03 electron. In our tests an imbalance of under 0.2 electron followed the gradient poorly.", "The gradient at Au1, Au2, Au3, Au4 and Au5 is less sure than the known error says. Those of linear gold(I) were 11 to 38% too small, and those of square-planar gold(III) up to 1.9 mm/s off, most of all where the measured one is near zero.", "At Ba, Au1, Au2, Au3, Au4 and Au5, a coarser mesh of k-points may change the gradient by up to a quarter, or by 0.04 × 10²¹ V/m² where it is small."]}, "run_times": {"this_property": ["r²SCAN single point with electric field gradients (10 atoms, 1,568 k-points): 81 s on 4 vCPUs (Intel Xeon).", "r²SCAN single point with electric field gradients on a coarser k-mesh as a check (10 atoms, 726 k-points): 1.8 min on 4 vCPUs (Intel Xeon).", "r²SCAN single point (10 atoms, 384 k-points): 58 s on 4 vCPUs (AMD EPYC).", "Together these used 16 vCPU-minutes."]}}